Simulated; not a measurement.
{"formula": "Ca3MgSn12", "space_group": "P4/mmm", "property": "Mössbauer parameters", "of": {"nucleus": "119Sn"}, "method": {"name": "r²SCAN", "program": "dft", "known_error": "In our tests its isomer shifts missed 27 measured ones by 0.12 mm/s on average, and its splittings were typically a quarter off, and too large for tin(II)."}, "notes": ["The parameters are for atoms at rest. Velocities are for the γ ray of 23.87 keV. The splitting has the sign of eQVzz, for the excited level's tabulated quadrupole moment Q of −132 mb (Stone, IAEA, INDC(NDS)-0833, 2021). A site's number counts its element's sites in the structure's order.", "The isomer shift is against CaSnO₃ or SnO₂, from the density at the nucleus by a straight line that is fitted to the measured shifts of 27 sites. How well it ranks similar crystals hasn't been tested.", "Spin–orbit coupling is left out, which can move the gradients at and beside Sn. In our tests it moved some heavy elements' by next to nothing, and Bi's in Bi₂Se₃ by over half.", "The remaining notes are on the crystal's structure and ground state.", "r²SCAN puts grey tin, the reference for Sn, about 0.1 eV per atom too far below white tin, the metal (against the real difference in Mehl et al., arXiv:2010.07168). So a metal's formation energy can be about 0.1 eV too high for each Sn atom, as our fit to measured intermetallics also finds, with a wide scatter. That changes its energy above the hull only where elemental Sn is a competing phase."], "structure": {"cell": {"a": 4.728, "c": 18.857}, "sites": [["Ca", "1a", 0, 0, 0], ["Ca", "2g", 0, 0, 0.2507], ["Mg", "1b", 0, 0, 0.5], ["Sn", "1c", 0.5, 0.5, 0], ["Sn", "1d", 0.5, 0.5, 0.5], ["Sn", "2h", 0.5, 0.5, 0.2527], ["Sn", "4i", 0, 0.5, 0.126], ["Sn", "4i", 0, 0.5, 0.3806]], "relaxed_in": "r²SCAN", "starting_structure": "a calculated one from the Alexandria database"}, "values": {"sites": {"Sn1": {"isomer_shift_mm_per_s": 2.58, "quadrupole_splitting_mm_per_s": -1.07, "Vzz_1e21_V_per_m2": 12.9, "asymmetry": 0, "Vzz_axis": "along c"}, "Sn2": {"isomer_shift_mm_per_s": 2.75, "quadrupole_splitting_mm_per_s": -0.22, "Vzz_1e21_V_per_m2": 2.63, "asymmetry": 0, "Vzz_axis": "along c"}, "Sn3": {"isomer_shift_mm_per_s": 2.61, "quadrupole_splitting_mm_per_s": -1.19, "Vzz_1e21_V_per_m2": 14.4, "asymmetry": 0, "Vzz_axis": "along c"}, "Sn4": {"isomer_shift_mm_per_s": 2.58, "quadrupole_splitting_mm_per_s": -1.05, "Vzz_1e21_V_per_m2": 12.7, "asymmetry": 0.04, "Vzz_axis": "at right angles to c"}, "Sn5": {"isomer_shift_mm_per_s": 2.68, "quadrupole_splitting_mm_per_s": -0.79, "Vzz_1e21_V_per_m2": 9.52, "asymmetry": 0.19, "Vzz_axis": "at right angles to c"}}, "mean_isomer_shift_mm_per_s": 2.63}, "ground_state": {"method": "r²SCAN", "program": "dft", "energy_above_hull_meV_per_atom": 92, "magnetic_order": "none"}, "notes_on_the_results": {"notes": ["By Löwdin's projections, Sn1's valence shell holds 1.58 s and 2.55 p electrons, of which the p orbital along the axis of Vzz holds 0.73 electrons, and the two across it 0.91 each on average; Sn3's valence shell holds 1.59 s and 2.56 p electrons, of which the p orbital along the axis of Vzz holds 0.71 electrons, and the two across it 0.92 each on average; Sn4's valence shell holds 1.58 s and 2.55 p electrons, of which the p orbital along the axis of Vzz holds 0.73 electrons, and the two across it 0.91 each on average. These counts move charge from anions to cations, so they compare only between sites with like neighbours, and to about 0.03 electron. In our tests such counts followed large changes of a gradient, but not always those of about 10%. In a few test crystals an s electron was worth about +3.6 mm/s of shift, and a p electron −0.4."]}, "run_times": {"this_property": ["r²SCAN single point with electric field gradients, 2 runs (16 atoms): 12 s (256 k-points) and 22 s (484 k-points) on 16 vCPUs.", "r²SCAN single point (16 atoms, 512 k-points): 27 s on 16 vCPUs (AMD EPYC).", "Together these used 16 vCPU-minutes."]}}